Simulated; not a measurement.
{"formula": "CaSb2O4", "space_group": "C2/m", "property": "Seebeck coefficient against doping and temperature", "of": {"carriers": "holes"}, "method": {"name": "Boltzmann equation at a constant relaxation time, on r²SCAN's bands with spin–orbit coupling and without rVV10", "program": "The DFT code and BoltzTraP2 26.3.1", "known_error": "In our only tests with gaps over 1 eV in r²SCAN, on three oxides and TiCoSb, whose gaps reach 2.2 eV, it fell short of all 14 measured coefficients, typically by a third. Our checks add no k-points between the lines that a note describes, so a value can occasionally be off by several times what they show, above all where many bands cross near an edge, as in a supercell."}, "notes": ["Each mass is that of one parabolic band with as many holes and the same conductivity or Seebeck coefficient.", "The values without an axis are for grains of all orientations side by side. In so low a symmetry the axes are the conductivity's principal ones, which are found anew at each doping and temperature.", "While one sign of carrier conducts, the coefficient depends on how the relaxation time changes with energy, and not on its length. The second set of values has scattering in proportion to the density of states, which in doped crystals missed measurements by more, nearly always falling short, and sometimes had the wrong sign.", "Doping only moves the Fermi level in the static crystal's bands, which is crude at 10²¹ per cm³. Phonon drag and polarons are left out, and whether the crystal can be so doped or so heated isn't calculated.", "The remaining notes are on the crystal's structure and ground state.", "The gap in r²SCAN+rVV10 is typically 20 to 30% too narrow, by our tests."], "caution": "Some of these results are doubtful; see the notes after them.", "values": {"net_doping_per_cm3": [1e+18, 1e+19, 1e+20, 1e+21], "seebeck_coefficient_microvolt_per_K": {"300 K": [575, 377, 185, 57], "600 K": [663, 465, 271, 114], "900 K": [724, 526, 330, 155]}, "seebeck_coefficient_with_scattering_by_density_of_states_microvolt_per_K": {"300 K": [543, 345, 154, 14], "600 K": [614, 416, 220, 43], "900 K": [659, 460, 264, 78]}, "seebeck_coefficient_by_axis_microvolt_per_K": {"best conducting": {"300 K": [572, 374, 183, 53], "600 K": [658, 460, 266, 110], "900 K": [719, 520, 325, 151]}, "second": {"300 K": [580, 383, 194, 67], "600 K": [681, 484, 289, 126], "900 K": [741, 543, 346, 165]}, "third": {"300 K": [579, 380, 178, 51], "600 K": [645, 446, 251, 101], "900 K": [705, 507, 311, 144]}}, "conductivity_over_relaxation_time_1e18_per_ohm_m_s": {"300 K": [0.02, 0.2, 2.0, 17], "600 K": [0.018, 0.18, 1.8, 16], "900 K": [0.016, 0.16, 1.5, 14]}, "conductivity_over_relaxation_time_by_axis_1e18_per_ohm_m_s": {"best conducting": {"300 K": [0.039, 0.39, 3.8, 30], "600 K": [0.034, 0.34, 3.4, 28], "900 K": [0.029, 0.29, 2.9, 24]}, "second": {"300 K": [0.014, 0.14, 1.4, 15], "600 K": [0.014, 0.14, 1.4, 14], "900 K": [0.013, 0.13, 1.3, 13]}, "third": {"300 K": [0.0069, 0.069, 0.69, 4.4], "600 K": [0.0059, 0.058, 0.56, 4.1], "900 K": [0.0046, 0.046, 0.45, 3.5]}}, "fermi_level_below_the_valence_band_top_eV": {"300 K": [-0.11, -0.05, 0.02, 0.18], "600 K": [-0.28, -0.16, -0.03, 0.15], "900 K": [-0.47, -0.29, -0.11, 0.11]}, "conductivity_mass_in_electron_masses": {"300 K": [1.4, 1.4, 1.4, 1.7], "600 K": [1.6, 1.6, 1.6, 1.8], "900 K": [1.8, 1.8, 1.8, 2.1]}, "seebeck_mass_in_electron_masses": {"300 K": [1.9, 1.9, 1.8, 1.9], "600 K": [1.9, 1.9, 1.9, 2.1], "900 K": [2.0, 2.0, 2.0, 2.1]}, "highest_power_factor_over_relaxation_time_1e10_W_per_m_K2_s": {"300 K": 6.9, "600 K": 20, "900 K": 32}, "doping_at_that_power_factor_per_cm3": {"300 K": 2e+20, "600 K": 1e+21, "900 K": 1e+21}, "seebeck_coefficient_at_that_power_factor_microvolt_per_K": {"300 K": 153, "600 K": 114, "900 K": 155}, "gap_of_these_bands_eV": 3.06}, "structure": {"cell": {"a": 18.975, "b": 4.083, "c": 5.958, "beta": 96.84}, "sites": [["Ca", "4i", 0.2413, 0, 0.2537], ["Sb", "4i", 0.0986, 0, 0.8411], ["Sb", "4i", 0.4127, 0, 0.708], ["O", "4i", 0.1007, 0, 0.1866], ["O", "4i", 0.2, 0, 0.8623], ["O", "4i", 0.3137, 0, 0.5929], ["O", "4i", 0.4046, 0, 0.0474]], "relaxed_in": "r²SCAN+rVV10", "starting_structure": "a guess, made by putting other elements into another crystal's structure, and relaxing or resizing it with learned potentials"}, "ground_state": {"method": "r²SCAN+rVV10", "program": "dft", "energy_above_hull_meV_per_atom": 16, "magnetic_order": "none"}, "notes_on_the_results": {"notes": ["The bands have a gap of 3.06 eV, against a gap of 3.08 eV without spin–orbit coupling.", "Within 0.3 eV of their top, the valence bands have maxima at the zone-boundary point k = (1, 0, 0) (one valley), at Γ (one valley, 0.11 eV lower) and at a point near k = (0.99, 0.34, −0.5) (2 valleys, 0.23 eV lower). Here k is in the reciprocal axes of the conventional cell. Valleys with a barrier of under 15 meV between them count as one. Where two bands cross, the interpolation can make the crossing look like a valley.", "The sums count the calculated bands' states within 1.2 eV of the band edges, with BoltzTraP2's limit on the Fermi function's argument (fd._FD_XMAX) set to 60. For the second set, our script finds the mean squared velocity at each energy in bins of 0.005 meV, on up to eight randomly shifted k-meshes.", "BoltzTraP2 interpolated the bands from 622 k-points that symmetry leaves distinct, and misses further points near the edges by about 1 meV. The crystal's lattice planes lie up to 9.4 Å apart, so each k-point near a band edge was put on a line of 16 across the zone, at right angles to those planes. As a check, the sums were repeated with lines of half as many, and with a Fourier series that is smoother from one line to the next, each time with other random shifts. That changes the given tables of Seebeck coefficients and conductivities by 2% or less, with a coefficient's size taken as at least 86 μV/K and at most 500.", "The highest power factor is sought among the dopings of 10¹⁷ to 10²¹ per cm³ that give the coefficient the carriers' own sign, and leave the Fermi level within 0.5 eV of the gap. At 600 and 900 K it is still rising at one of those limits.", "The remaining notes are on the crystal's structure and ground state.", "Learned potentials relaxed some other structures of this formula and put them higher, and DFT didn't calculate them, so one may still be lower."]}, "run_times": {"this_property": ["r²SCAN single point (14 atoms, 48 k-points): 12 s on 4 vCPUs (AMD EPYC).", "r²SCAN single point (14 atoms, 200 k-points): 8 s on 16 vCPUs (AMD EPYC).", "r²SCAN single point with band energies (14 atoms, 48 k-points, bands at 94 k-points): 10 s on 16 vCPUs (AMD EPYC).", "r²SCAN single point with band energies, 2 runs (14 atoms, 48 k-points): 16 s (bands at 35 k-points) and 18 s (bands at 45 k-points) on 4 vCPUs (AMD EPYC).", "r²SCAN+SOC single point with band energies, 2 runs (14 atoms, 48 k-points): 27 s (bands at 58 k-points) and 68 s (bands at 254 k-points) on 16 vCPUs.", "r²SCAN+SOC single point with band energies, 2 runs (14 atoms, 48 k-points, bands at 178 k-points): 56 s to 2.9 min each on 16 vCPUs (Intel Xeon).", "BoltzTraP2, band interpolation and Boltzmann transport, 3 runs (14 atoms, 8 bands): from 14 s (316 irreducible k-points) to 21 s (622 irreducible k-points) on 4 vCPUs (AMD EPYC), summing to 55 s.", "BoltzTraP2, band interpolation and search for valleys (14 atoms, 8 bands, 272 irreducible k-points): 2 s on 4 vCPUs (AMD EPYC).", "Together these used 98 vCPU-minutes."]}}